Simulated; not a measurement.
{"formula": "ZrNiP2", "space_group": "P4/nmm", "property": "phonon-limited electrical resistivity", "method": {"name": "Harmonic phonons and their coupling to the electrons by linear response in r²SCAN, without spin–orbit coupling, and then the Boltzmann equation, whose result our own script scales to the converged plasma energy", "program": "dft", "known_error": "In our tests it gave 0.35 to 1.6 times the measured resistivities of 37 compounds, and typically 0.85 times."}, "notes": ["The mesh of phonons stands for a supercell 14 Å wide. The electrons' smearing of 0.4 eV, with which the phonons were calculated, can hide a weak charge-density wave. For the sums over the Fermi surface, the phonons and their coupling were interpolated onto a much denser mesh.", "The resistivity that is given without an axis is the inverse of the conductivity's mean over directions, the mean free path is a mean too, and the plasma energy a root mean square.", "In our tests on 20 superconductors, λ in r²SCAN was typically 1.5 times the value inferred from experiment."], "caution": "Some of these results are doubtful; see the notes after them.", "structure": {"origin_choice": 2, "cell": {"a": 3.597, "c": 8.942}, "sites": [["Zr", "2c", 0.25, 0.25, 0.2695], ["Ni", "2a", 0.75, 0.25, 0], ["P", "2b", 0.75, 0.25, 0.5], ["P", "2c", 0.25, 0.25, 0.8469]], "relaxed_in": "r²SCAN", "starting_structure": "a calculated one from the Materials Project"}, "values": {"resistivity_300K_microohm_cm": 27, "resistivity_by_axis_300K_microohm_cm": {"a": 20, "c": 69}, "resistivity_rise_300K_percent_per_K": 0.38, "resistivity_77K_microohm_cm": 3.3, "resistivity_of_8nm_wire_along_best_of_three_axes_300K_microohm_cm": 39, "current_weighted_mean_free_path_300K_nm": 8.4, "drude_lifetime_300K_fs": 12, "electronic_thermal_conductivity_by_wiedemann_franz_300K_W_per_m_K": 28, "plasma_energy_eV": 3.9, "plasma_energy_by_axis_eV": {"a": 4.5, "c": 2.2}, "root_mean_square_fermi_speed_1e6_m_per_s": 0.6, "states_of_both_spins_at_fermi_level_per_eV_per_atom": 0.24, "electron_phonon_coupling_lambda": 0.33, "transport_electron_phonon_coupling": 0.38, "phonon_energy_below_which_half_of_the_transport_coupling_lies_meV": 20, "phonon_energy_below_which_half_of_the_resistivity_at_77K_lies_meV": 16}, "ground_state": {"method": "r²SCAN", "program": "dft", "energy_above_hull_meV_per_atom": 25, "magnetic_order": "none"}, "notes_on_the_results": {"notes": ["The density of states is averaged over much less than 0.1 eV, and a mean over that range differs from it.", "In μΩ cm, the resistivity is 1207 times the transport coupling, λ_tr, over the square of the plasma energy in eV, times 0.93 for how fully 300 K excites the phonons, and times 0.94 for the rest: the current favours the states that scatter least, and the bands change within kT of the Fermi level. The rise with temperature and the value at 77 K are by Ziman's formula, which at 77 K lay 10 to 80% above the full Boltzmann equation in our tests.", "The wire is a square one along a, the best of three directions at right angles, whose walls scatter every electron diffusely. Wires in other directions may differ: in our two tests on cubic metals, they gave up to 7% more in NiAl, and about twice as much in ReO₃.", "The mean free path isn't scaled to the converged plasma energy, and its convergence with the mesh for the Fermi surface wasn't checked. With an eighth of the points on the mesh for the Fermi surface, the resistivity comes out within 1%, and the wire's differs by under 1%. The full mesh's density of states is within 3% of the converged one. The phonons' own mesh wasn't refined. At q = (0, 0, 0.5), q = (0.5, 0, 0.5) and q = (0.5, 0.5, 0.5) in the reciprocal axes of the cell that is given, where a distortion would double the primitive cell, the phonons are merely interpolated, so an instability there could be missed."]}, "run_times": {"this_property": ["r²SCAN single point, 2 runs (8 atoms): 4 s (100 k-points) and 10 s (768 k-points) on 4 vCPUs (AMD EPYC).", "r²SCAN relaxation (8 atoms, 384 k-points, 3 steps): 11 s on 4 vCPUs (AMD EPYC).", "r²SCAN DFPT electron–phonon coupling with its ground state, Boltzmann resistivity and Eliashberg equations (8 atoms, 128 k-points, 16-point q-mesh, 3,456-point fine k- and q-mesh): 49 min on 16 vCPUs (Intel Xeon).", "Together these used 13 vCPU-hours."]}}